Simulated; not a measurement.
{"formula": "AuZn5Ga2", "space_group": "Cm", "property": "electric field gradients and quadrupole couplings", "method": {"name": "r²SCAN", "program": "dft", "known_error": "These runs use's own PAW data, which differ from the ground state's."}, "notes": ["The gradients are for atoms at rest. Vzz is the tensor's principal value of largest size. A coupling is the size of eQVzz/h, for the isotope's tabulated quadrupole moment Q (Stone, IAEA, INDC(NDS)-0833, 2021). A site's number counts its element's sites in the structure's order.", "Spin–orbit coupling is left out, which can move the gradients at and beside Au. In our tests it moved some heavy elements' by next to nothing, and Bi's in Bi₂Se₃ by over half."], "caution": "Some of these results are doubtful; see the notes after them.", "structure": {"cell": {"a": 6.354, "b": 8.922, "c": 5.081, "beta": 111.56}, "sites": [["Au", "2a", 0, 0, 0], ["Zn", "2a", 0.1391, 0, 0.5616], ["Zn", "2a", 0.6024, 0, 0.5381], ["Zn", "2a", 0.5597, 0, 0.0248], ["Zn", "4b", 0.0676, 0.2509, 0.275], ["Ga", "4b", 0.4498, 0.2478, 0.7223]], "relaxed_in": "r²SCAN", "starting_structure": "a calculated one from the Alexandria database"}, "values": {"sites": {"Au": {"Vzz_1e21_V_per_m2": 25.5, "asymmetry": 0.27, "Vzz_axis": "at 85° to its shortest bond (to Zn)", "isotope": "197Au", "quadrupole_coupling_size_MHz": 337, "highest_NQR_line_MHz": 171}, "Zn1": {"Vzz_1e21_V_per_m2": -4.78, "asymmetry": 0.9, "isotope": "67Zn", "quadrupole_coupling_size_MHz": 14.1, "highest_NQR_line_MHz": 3.8}, "Zn2": {"Vzz_1e21_V_per_m2": 5.46, "asymmetry": 0.87, "isotope": "67Zn", "quadrupole_coupling_size_MHz": 16.1, "highest_NQR_line_MHz": 4.35}, "Zn3": {"Vzz_1e21_V_per_m2": 7.44, "asymmetry": 0.26, "isotope": "67Zn", "quadrupole_coupling_size_MHz": 22.0, "highest_NQR_line_MHz": 6.5}, "Zn4": {"Vzz_1e21_V_per_m2": 7.35, "asymmetry": 0.32, "isotope": "67Zn", "quadrupole_coupling_size_MHz": 21.7, "highest_NQR_line_MHz": 6.38}, "Ga": {"Vzz_1e21_V_per_m2": 8.04, "asymmetry": 0.48, "isotope": "69Ga", "quadrupole_coupling_size_MHz": 33.2, "highest_NQR_line_MHz": 17.2}}}, "ground_state": {"method": "r²SCAN", "program": "dft", "energy_above_hull_meV_per_atom": 69, "magnetic_order": "none"}, "notes_on_the_results": {"notes": ["By Löwdin's projections in the DFT code, Au's d orbitals hold 9.71 electrons, and dxy + dx²−y² − (dxz + dyz)/2 − dz² is −0.09, with z along the axis of Vzz. These counts move charge from anions to cations, so they compare only between sites with like neighbours, and to about 0.03 electron. A positive imbalance makes Vzz more positive, but uneven p orbitals, which aren't counted, often outweigh it.", "The gradient at Au is less sure than the known error says. Those of linear gold(I) were 11 to 38% too small, and those of square-planar gold(III) up to 1.9 mm/s off, most of all where the measured one is near zero.", "At Zn1, Zn2, Zn3, Zn4 and Ga, a coarser mesh of k-points may change the gradient by up to a quarter, or by 0.04 × 10²¹ V/m² where it is small.", "Where the asymmetry is near 1, Vzz's sign and axis say little."]}, "run_times": {"this_property": ["r²SCAN single point with electric field gradients (8 atoms, 3,600 k-points): 67 s on 16 vCPUs (Intel Xeon).", "r²SCAN single point with electric field gradients on a coarser k-mesh as a check (8 atoms, 1,400 k-points): 2.6 min on 4 vCPUs (Intel Xeon).", "r²SCAN single point (8 atoms, 810 k-points): 32 s on 16 vCPUs (AMD EPYC).", "Together these used 37 vCPU-minutes."]}}